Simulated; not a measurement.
{"formula": "Tl2YP2S7", "space_group": "C2/c", "property": "refractive index and optical absorption", "method": {"name": "r²SCAN+rVV10 by independent particles, moved to HSE06's gap, without excitons, local fields, phonons or spin–orbit coupling", "program": "dft", "known_error": "In our tests on 54 crystals with direct gaps over 1.2 eV, it missed the refractive index measured below the gap by 3% on average, while Abbe numbers were about a quarter too high, and absorption near the edge was often only half the measured."}, "notes": ["Local fields, which are strong in a molecule or a molecular ion, would lower the index most along its bonds, and can halve the birefringence. If p, d or f levels of Tl form a band edge, spin–orbit coupling mixes them, which can brighten a weak or forbidden transition, though not one that parity forbids, and can shrink the spread between polarisations.", "The onsets share the error of HSE06's gap. In our tests on 150 semiconductors to which it gave 1 to 4 eV, HSE06 missed the measured gap by 0.3 eV on average, and was up to about 1 eV too narrow in ionic ones.", "Coordinates of k are in the reciprocal axes of the conventional cell.", "The remaining notes are on the crystal's structure and ground state.", "The gap in r²SCAN+rVV10 is typically 20 to 30% too narrow, by our tests."], "caution": "Some of these results are doubtful; see the notes after them.", "values": {"refractive_index_at_long_wavelengths": 2.4, "electronic_permittivity": 5.77, "refractive_index_at_589_nm": 2.53, "refractive_index_at_589_nm_by_polarisation": {"at 49° from c": 2.45, "along b": 2.55, "at 17° from a": 2.57}, "birefringence_at_long_wavelengths": 0.106, "birefringence_at_589_nm": 0.119, "abbe_number": 15, "onset_of_direct_absorption_at_1_per_μm_eV": 3.48, "onset_above_band_gap_eV": 0.38, "onset_of_direct_absorption_at_10_per_μm_eV": 3.99, "direct_absorption_at_589_nm_per_μm": 0, "efficiency_of_an_ideal_solar_cell_0.5_μm_thick_by_direct_absorption_percent": 1.7}, "structure": {"cell": {"a": 22.767, "b": 6.635, "c": 18.427, "beta": 121.26}, "sites": [["Tl", "8f", 0.0112, 0.0338, 0.3797], ["Tl", "8f", 0.1825, 0.4867, 0.5251], ["Y", "8f", 0.1589, 0.4503, 0.7389], ["P", "8f", 0.0502, 0.468, 0.8104], ["P", "8f", 0.1653, 0.0113, 0.1378], ["S", "8f", 0.026, 0.4716, 0.9002], ["S", "8f", 0.0994, 0.2153, 0.8077], ["S", "8f", 0.0997, 0.2273, 0.5868], ["S", "8f", 0.1023, 0.2879, 0.3067], ["S", "8f", 0.1066, 0.265, 0.1063], ["S", "8f", 0.2221, 0.042, 0.7667], ["S", "8f", 0.231, 0.0234, 0.0941]], "relaxed_in": "r²SCAN+rVV10", "starting_structure": "a calculated one from the Materials Project"}, "ground_state": {"method": "r²SCAN+rVV10", "program": "dft", "energy_above_hull_meV_per_atom": 0, "magnetic_order": "none"}, "notes_on_the_results": {"notes": ["Every transition is moved up by 0.65 eV, which makes the least direct gap 3.12 eV, as in HSE06. The band gap in HSE06 is 3.10 eV, and without phonons nothing is absorbed between the two.", "The transition across r²SCAN+rVV10's least direct gap, at a point near k = (0.49, 0, 0.13), is weak: its Kane energy 2|p|²/m is 0.06 eV, as a mean over polarisations. The first transition at that point whose mean Kane energy is 1 eV or more lies 0.88 eV higher.", "Direct absorption that is under 1 per μm, but can still matter in a thick piece, begins at the least direct gap of 3.12 eV.", "Some polarisation reaches 1 per μm at 3.33 eV, and at 3.56 eV all of them do, a spread of 0.23 eV. The first polarisation lies along b and the last at 3° from c, 90° apart.", "Up to 10 eV, the mean ε₂, smoothed by 0.1 eV, has a peak of 11 at 6.1 eV.", "Sunlight (AM1.5G) offers 1.3 mA/cm² above the band gap of 3.10 eV, of which a film 500 nm thick on a mirror, with no reflection at its front, absorbs 0.7. With only the radiative loss of a perfect absorber with that gap, a film's efficiency would be 1.7%.", "Spin–orbit coupling, which is left out, narrows the least direct gap by 0.06 eV, and may move the onsets by as much.", "The remaining notes are on the crystal's structure and ground state.", "Learned potentials relaxed some other structures of this formula and put them higher, and DFT didn't calculate them, so one may still be lower."]}, "run_times": {"this_property": ["HSE06 single point with band energies (48 atoms, 5 k-points, bands at 9 k-points): 57 s on 32 vCPUs (AMD EPYC).", "r²SCAN+rVV10 single point with independent-particle optics (48 atoms, 24 k-points, 12-point k-mesh for the optics, 414 bands, k·p interpolation between the k-points): 85 s on 16 vCPUs (AMD EPYC).", "r²SCAN+rVV10 single point with independent-particle optics (48 atoms, 24 k-points, 1 k-point for the optics, 102 empty bands): 55 s on 16 vCPUs (AMD EPYC).", "Together these used 68 vCPU-minutes."]}}